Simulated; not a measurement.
{"formula": "Ba(AsF6)2", "space_group": "P1", "property": "electronic permittivity and Born charges", "method": {"name": "HSE06 perturbation theory, with the ions held, on the structure from r²SCAN+rVV10", "program": "dft", "known_error": "In our tests of HSE06 on 19 crystals without moments, the electronic permittivity was typically 2% from the measured one, and at worst 35% too low."}, "notes": ["The indices and the reflectance, at normal incidence, hold well below the gap and above the vibrations, and the polarisability is by Clausius and Mossotti's relation. A single permittivity is a mean over directions, and the single index and the reflectance follow from the mean electronic permittivity. The principal indices are listed lowest first, and the birefringence is their spread.", "Tensors have x along a and y in the plane of a and b, and a Born tensor is that of the atom at its site's listed position, with a row for each direction of the field. An element's sites are numbered in the structure's order.", "The structure's stability wasn't tested in HSE06.", "The remaining notes are on the crystal's structure and ground state.", "The gap of a halide in r²SCAN+rVV10 is typically 25 to 35% too narrow, by our tests."], "values": {"electronic_permittivity": 2.0, "refractive_index": 1.42, "principal_refractive_indices": [1.41, 1.415, 1.422], "birefringence": 0.012, "reflectance_below_the_gap": 0.03, "electronic_polarisability_Å3_per_formula_unit": 12.6, "electronic_permittivity_tensor": [[2.0, 0, 0.01], [0, 2.02, 0], [0.01, 0, 2.0]], "born_charges_e": [{"site": "Ba", "mean": 2.59, "tensor": [[2.55, 0, 0.07], [0, 2.8, 0], [0.01, 0, 2.42]]}, {"site": "As1", "mean": 3.88, "tensor": [[3.81, -0.01, -0.04], [-0.11, 3.87, 0.02], [0, -0.07, 3.97]]}, {"site": "As2", "mean": 3.88, "tensor": [[3.83, -0.02, -0.02], [0.09, 3.85, 0.02], [0.02, 0.11, 3.96]]}, {"site": "F1", "mean": -0.99, "tensor": [[-0.82, -0.1, -0.23], [-0.11, -1.05, 0.2], [-0.21, 0.17, -1.1]]}, {"site": "F2", "mean": -0.85, "tensor": [[-1.02, -0.31, -0.06], [-0.31, -0.79, -0.09], [-0.06, -0.09, -0.74]]}, {"site": "F3", "mean": -0.86, "tensor": [[-1.01, 0.32, -0.07], [0.31, -0.8, 0.08], [-0.05, 0.07, -0.76]]}, {"site": "F4", "mean": -0.74, "tensor": [[-0.62, 0.14, 0.09], [0.14, -0.88, -0.14], [0.11, -0.19, -0.73]]}, {"site": "F5", "mean": -0.99, "tensor": [[-0.82, 0.09, -0.23], [0.1, -1.04, -0.2], [-0.21, -0.17, -1.09]]}, {"site": "F6", "mean": -0.74, "tensor": [[-0.62, -0.13, 0.08], [-0.13, -0.87, 0.14], [0.11, 0.19, -0.72]]}, {"site": "F7", "mean": -0.99, "tensor": [[-1.04, -0.23, 0.22], [-0.21, -1.0, 0.36], [0.19, 0.34, -0.93]]}, {"site": "F8", "mean": -0.74, "tensor": [[-0.65, -0.1, -0.15], [-0.08, -0.61, -0.15], [-0.18, -0.16, -0.94]]}, {"site": "F9", "mean": -0.99, "tensor": [[-1.03, 0.22, 0.21], [0.21, -1.02, -0.37], [0.18, -0.34, -0.92]]}, {"site": "F10", "mean": -0.87, "tensor": [[-0.96, -0.2, 0.14], [-0.22, -0.92, 0.22], [0.14, 0.2, -0.75]]}, {"site": "F11", "mean": -0.73, "tensor": [[-0.65, 0.1, -0.16], [0.07, -0.61, 0.13], [-0.19, 0.14, -0.94]]}, {"site": "F12", "mean": -0.87, "tensor": [[-0.94, 0.22, 0.14], [0.23, -0.94, -0.23], [0.14, -0.21, -0.74]]}]}, "structure": {"cell": {"a": 4.907, "b": 5.307, "c": 9.556, "alpha": 76.6, "beta": 74.54, "gamma": 62.52}, "sites": [["Ba", "1a", 0, 0, 0], ["As", "1a", 0.4859, 0.5433, 0.2646], ["As", "1a", 0.9002, 0.6747, 0.7371], ["F", "1a", 0.0508, 0.512, 0.9065], ["F", "1a", 0.1001, 0.8836, 0.7138], ["F", "1a", 0.0845, 0.7476, 0.2861], ["F", "1a", 0.2105, 0.407, 0.652], ["F", "1a", 0.4546, 0.4612, 0.0965], ["F", "1a", 0.4509, 0.2412, 0.3538], ["F", "1a", 0.5191, 0.8523, 0.1496], ["F", "1a", 0.5228, 0.6446, 0.4104], ["F", "1a", 0.5892, 0.9331, 0.8489], ["F", "1a", 0.6913, 0.4653, 0.7942], ["F", "1a", 0.7356, 0.8453, 0.5885], ["F", "1a", 0.8889, 0.3548, 0.2093]], "relaxed_in": "r²SCAN+rVV10", "starting_structure": "a guess, made by putting other elements into another crystal's structure, and relaxing or resizing it with learned potentials"}, "ground_state": {"method": "r²SCAN+rVV10", "program": "dft", "energy_above_hull_meV_per_atom": 0, "magnetic_order": "none"}, "notes_on_the_results": {"notes": ["Light that passes straight through the layers has indices of 1.413 and 1.422, which differ by 0.009."]}, "run_times": {"this_property": ["HSE06 single point (15 atoms, 12 k-points): 10 s on 16 vCPUs (AMD EPYC).", "HSE06 DFPT permittivity and Born charges with their ground state (15 atoms, 12 k-points, further k-points of its own for the field's response): 44 s on 16 vCPUs (AMD EPYC).", "Together these used 14 vCPU-minutes."]}}